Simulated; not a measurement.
{"formula": "Bi2TeSe2", "space_group": "R-3m", "property": "dielectric response", "method": {"name": "r²SCAN perturbation theory for the field, and r²SCAN+rVV10 finite displacements for the vibrations, at 0 K", "program": "dft", "known_error": "In our tests of r²SCAN on salts of Pb or Bi, without spin–orbit coupling, the static permittivity was typically 17% from the measured one and up to 68% (12 crystals), and the electronic permittivity was typically 26% too low where it was over 10 (6 crystals)."}, "notes": ["The indices and the reflectance, at normal incidence, hold well below the gap and above the vibrations, and the polarisability is by Clausius and Mossotti's relation. A single permittivity is a mean over directions, and the single index and the reflectance follow from the mean electronic permittivity. The principal indices are listed lowest first, and the birefringence is their spread.", "Tensors have x along a and y in the plane of a and b, and a Born tensor is that of the atom at its site's listed position, with a row for each direction of the field.", "The listed frequencies are harmonic, at Γ and transverse, with each degenerate set given once. Stability away from Γ wasn't calculated.", "The remaining notes are on the crystal's structure and ground state.", "The ground state's two gaps alone don't show whether spin–orbit coupling has inverted the bands.", "Without spin–orbit coupling, the gap in r²SCAN+rVV10 of a compound of Pb, Bi or Po can be far wider than the real one, as it is in PbTe and Bi₂Te₃.", "With spin–orbit coupling a gap in r²SCAN+rVV10 is usually too narrow, unless the bands are inverted, so it needn't be nearer the real one than the gap without."], "caution": "Some of these results are doubtful; see the notes after them.", "values": {"static_permittivity": 73.3, "electronic_permittivity": 18.8, "ionic_permittivity": 54.5, "refractive_index": 4.34, "principal_refractive_indices": [3.624, 4.653, 4.653], "birefringence": 1.028, "reflectance_below_the_gap": 0.391, "electronic_polarisability_Å3_per_formula_unit": 31.6, "static_permittivity_tensor": [[102, 0, 0], [0, 102, 0], [0, 0, 16.5]], "electronic_permittivity_tensor": [[21.6, 0, 0], [0, 21.6, 0], [0, 0, 13.1]], "born_charges_e": [{"site": "Bi", "mean": 5.7, "tensor": [[7.19, 0, 0], [0, 7.19, 0], [0, 0, 2.71]]}, {"site": "Te", "mean": -4.26, "tensor": [[-4.66, 0, 0], [0, -4.66, 0], [0, 0, -3.46]]}, {"site": "Se", "mean": -3.57, "tensor": [[-4.86, 0, 0], [0, -4.86, 0], [0, 0, -0.98]]}], "infrared_active_frequencies_cm-1": [65, 118, 121, 159], "permittivity_that_each_adds": [49.3, 4.13, 0.77, 0.35], "other_optical_frequencies_cm-1": [42, 71, 135, 171], "highest_polar_longitudinal_frequency_cm-1": 166}, "measured": ["Measured: highest zone-centre phonon 159 cm⁻¹ (rhombohedral tetradymite-type, 300 K, polarised micro-Raman)."], "structure": {"cell": {"a": 4.235, "c": 29.878}, "sites": [["Bi", "6c", 0, 0, 0.4043], ["Te", "3a", 0, 0, 0], ["Se", "6c", 0, 0, 0.2122]], "relaxed_in": "r²SCAN+rVV10", "starting_structure": "a calculated one from the Materials Project"}, "ground_state": {"method": "r²SCAN+rVV10", "program": "dft", "energy_above_hull_meV_per_atom": 41, "magnetic_order": "none"}, "notes_on_the_results": {"notes": ["Of the 54.5 that the ions add to the mean permittivity, 49.3 comes from the vibration at 65 cm⁻¹ (kinetic energy 50% Te, 37% Bi and 12% Se). The polar vibrations' mean frequency, weighted by what each adds and taken over inverse squares, is 68 cm⁻¹.", "The lowest optical vibration's kinetic energy is 84% Bi and 16% Se, and the highest one's 69% Se and 31% Bi.", "Spin–orbit coupling more than halves the gap in r²SCAN+rVV10, so these values, which leave it out, may be far off.", "With so narrow a gap the electronic permittivity can be far off.", "The structure's symmetry forbids piezoelectricity.", "The remaining notes are on the crystal's structure and ground state.", "Another structure of this formula, one from the Materials Project in space group R3m, lies 40 meV per atom below the crystal."]}, "run_times": {"this_property": ["r²SCAN+rVV10 finite-difference Γ-point phonons with their ground state (5 atoms, 200 k-points): 8 s on one H100 GPU.", "r²SCAN DFPT permittivity and Born charges with their ground state (5 atoms, 200 k-points, 2,304-point k-mesh for the field's response in a reduced basis): 3.1 min on one H100 GPU.", "Together these used 3.2 min of an H100."]}}